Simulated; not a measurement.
{"formula": "ThNiSn", "space_group": "F-43m", "property": "refractive index and optical absorption", "method": {"name": "r²SCAN with spin–orbit coupling, by independent particles, with the shift that would give HSE06's gap without the coupling, and without excitons, local fields or phonons", "program": "dft", "known_error": "In our tests it missed 15 measured gaps of compounds of Tl, Pb or Bi by 0.4 eV on average, mostly too low, and eight refractive indices were 4% too high."}, "notes": ["Each transition is smeared by 0.1 eV, which limits how well an onset is placed.", "The onsets share the error of HSE06's gap. In our tests on eight compounds of Cr, Fe, Co or Ni without moments, HSE06's gap was always wider than the measured one, by 0.5 to 2.3 eV, about as much as it lay above plain r²SCAN's.", "The remaining notes are on the crystal's structure and ground state.", "The ground state's two gaps alone don't show whether spin–orbit coupling has inverted the bands.", "In an intermetallic compound, boride, carbide or silicide of a transition metal, the gap in r²SCAN can be too wide as well as too narrow.", "With spin–orbit coupling a gap in r²SCAN is usually too narrow, unless the bands are inverted, so it needn't be nearer the real one than the gap without."], "caution": "Some of these results are doubtful; see the notes after them.", "values": {"refractive_index_at_long_wavelengths": 5.19, "electronic_permittivity": 27.0, "refractive_index_at_589_nm": 3.67, "abbe_number": null, "onset_of_direct_absorption_at_1_per_μm_eV": 0.35, "onset_above_band_gap_eV": 0.09, "onset_of_direct_absorption_at_10_per_μm_eV": 1.01, "direct_absorption_at_589_nm_per_μm": 54, "efficiency_of_an_ideal_solar_cell_0.5_μm_thick_by_direct_absorption_percent": 3.3}, "structure": {"cell": {"a": 6.561}, "sites": [["Th", "4a", 0, 0, 0], ["Ni", "4c", 0.25, 0.25, 0.25], ["Sn", "4b", 0.5, 0.5, 0.5]], "relaxed_in": "r²SCAN", "starting_structure": "a measured one from the Crystallography Open Database"}, "ground_state": {"method": "r²SCAN", "program": "dft", "energy_above_hull_meV_per_atom": 0, "magnetic_order": "none"}, "notes_on_the_results": {"notes": ["Every transition is moved up by 0.09 eV, which without the coupling would make the least direct gap 0.62 eV, as in HSE06. The coupling narrows r²SCAN's least direct gap by 0.29 eV, to 0.24 eV, which the shift makes 0.33 eV. It narrows r²SCAN's band gap by 0.31 eV, and the same change turns the 0.56 eV in HSE06 into 0.26 eV.", "Up to 7 eV, the mean ε₂, smoothed, has peaks of 25 at 1.7 eV and 17 at 3.8 eV.", "Light of 589 nm lies above the direct gap, so the index there is the real part of a complex one, which we haven't tested and which can change fast with the wavelength. The index doesn't rise from 656 nm to 486, where it is 4.17 and 3.61, so it has no Abbe number.", "Sunlight (AM1.5G) offers 69.0 mA/cm² above the band gap of 0.26 eV, of which a film 500 nm thick on a mirror, with no reflection at its front, absorbs 67.8 by direct transitions. With only the radiative loss of a perfect absorber with that gap, a film's efficiency would be 3.3%.", "Without the coupling, by the same functional and shift, absorption would reach 1 per μm at 0.62 eV, which is 0.06 eV above its band gap of 0.56 eV; at 589 nm the absorption would be 54 per μm and the index 3.54; a film's efficiency would be 16.9%.", "The remaining notes are on the crystal's structure and ground state.", "Learned potentials relaxed some other structures of this formula and put them higher, and DFT didn't calculate them, so one may still be lower."]}, "run_times": {"this_property": ["r²SCAN single point (3 atoms, 5×5×5 k-mesh): 6 s on 4 vCPUs (AMD EPYC).", "HSE06 single point with band energies, 2 runs (3 atoms, 6×6×6 k-mesh, bands at 1 k-point): 12 to 13 s each on 16 vCPUs (AMD EPYC).", "r²SCAN+SOC single point with band energies (3 atoms, 6×6×6 k-mesh, with a search for the band edges over many further k-points): 13 s on 4 vCPUs (AMD EPYC).", "r²SCAN+SOC single point with independent-particle optics (3 atoms, 7×7×7 k-mesh, 35×35×35 k-mesh for the optics, 62 empty bands): 5.9 min on 16 vCPUs (AMD EPYC).", "r²SCAN single point with independent-particle optics (3 atoms, 7×7×7 k-mesh, 35×35×35 k-mesh for the optics, 31 empty bands): 48 s on 16 vCPUs (AMD EPYC).", "r²SCAN single point with independent-particle optics (3 atoms, 432 k-points, 31 empty bands): 24 s on 4 vCPUs (AMD EPYC).", "Together these used 1.9 vCPU-hours."]}}